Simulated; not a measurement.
{"formula": "Ti5InSb2", "space_group": "I4/mcm", "property": "optical response and colour of a metal", "method": {"name": "r²SCAN", "program": "dft", "known_error": "In our tests on 21 metals, its reflectance near 633 nm missed the measured one by 4 percentage points in the median, but by 19 to 28 in copper, TiN and AuAl₂, and in an earlier test by 38 in VN."}, "notes": ["The spectrum is that of independent particles, without local fields or spin–orbit coupling. The free electrons' damping isn't calculated, but taken as 0.1 eV. The transitions between bands are smeared by 0.1 eV, and their lifetimes, which would smooth peaks and dips, are left out.", "A reflectance is a flat surface's at normal incidence, and the colour is that of its mirror reflection in daylight. They and ε are means over polarisations. The film is free-standing and has that mean ε, and the sunlight is AM1.5G. The sphere is far smaller than the wavelength, and a value for a range is a mean over photon energy. The dip is the lowest clear local minimum from 390 to 750 nm, and its place is only rough.", "The lowest plasmon is taken as the first energy at which ε₁ rises through zero with an ε₂ under 2, or under 5 if that zero is sharp. The strongest peak of energy loss can lie far higher. Over 8 eV ε₁ often grazes zero, so the plasmon can be many eV wide, and another zero could have counted. Its energy hasn't been tested against measurement."], "structure": {"cell": {"a": 10.531, "c": 5.373}, "sites": [["Ti", "4b", 0, 0.5, 0.25], ["Ti", "16k", 0.078, 0.2298, 0], ["In", "4a", 0, 0, 0.25], ["Sb", "8h", 0.1635, 0.6635, 0]], "relaxed_in": "r²SCAN", "starting_structure": "a calculated one from the Open Quantum Materials Database"}, "values": {"unscreened_plasma_energy_of_free_electrons_eV": 2.09, "least_unscreened_plasma_energy_over_polarisations_eV": 1.32, "polarisation_of_plasmon_and_onset": "along c", "lowest_plasmon_eV": 17.0, "interband_onset_eV": null, "reflectance_percent": {"450 nm": 41, "550 nm": 45, "633 nm": 48, "650 nm": 49}, "permittivity_at_633_nm": {"ε1": 1.2, "ε2": 15}, "dip_in_reflectance": {"wavelength_nm": 470, "reflectance_percent": 40}, "interband_ε2": {"0.5 eV": 52, "0.75 eV": 48, "1 eV": 34, "1.25 eV": 29, "1.5 eV": 22, "2 eV": 15, "3 eV": 14, "5 eV": 9.5}, "colour_CIELAB": {"L*": 73, "a*": 1, "b*": 4, "C*": 4}, "sunlight_absorbed_by_an_opaque_piece_percent": 47, "daylight_through_a_10_nm_film_percent": 31, "width_of_hyperbolic_range_eV": 0.0, "absorption_of_a_small_sphere_in_water_um2_per_um3": {"400 to 700 nm": 15, "700 to 1350 nm": 5.8}, "mean_interband_ε2_from_800_to_2500_nm": 36}, "ground_state": {"method": "r²SCAN", "program": "dft", "energy_above_hull_meV_per_atom": 0, "magnetic_order": "none"}, "notes_on_the_results": {"notes": ["The free electrons' plasma energy is 2.09 eV (1.3 across c and 3.1 along c). The plasmon is given for light polarised along c, where the crystal conducts best. That polarisation's ε₁ first rises through zero at 0.70 eV, but with an ε₂ of 45 that is too damped to count as a plasmon. The lowest zero that is sharp, or has little loss, is the plasmon at 17.00 eV.", "Up to 8 eV, the mean ε₂ of the transitions between bands has a local peak of 12 at 6.0 eV. For light polarised along c, the ε₂ of the transitions between bands is already over 1 at 0.3 eV, the lowest energy that is looked at, so no onset is given. A clear window, in which it stays under 1 just above the plasmon, is looked for only where the plasmon lies under 5 eV.", "At 633 nm, depending on the polarisation, it reflects 49% across c and 46% along c, a contrast of 2 points by the unrounded values.", "The absorption of a small sphere of it in water has no strong, clear peak between 0.5 and 5 eV, but rises to 40 μm² per μm³ by 5 eV. The sphere's plasmon needs ε₁ near −3.5 and a small ε₂.", "From 0.73 eV to 1.39 eV, ε₁ is negative for one polarisation and positive for another, and that is the widest of several such stretches. But to count as hyperbolic it has to be larger in size than ε₂ in both, and no such range is 0.05 eV wide. Within that stretch it comes nearest at 0.96 eV, where ε is 5.1 + 38i across c and −8.2 + 31i along c."]}, "run_times": {"this_property": ["r²SCAN single point with independent-particle optics (16 atoms, 192 k-points, 241 bands, k·p interpolation between the k-points): 3.2 min on 4 vCPUs (AMD EPYC)."]}}